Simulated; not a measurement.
{"formula": "ZrPt3", "space_group": "Pm-3m", "property": "phonon-limited electrical resistivity", "method": {"name": "Harmonic phonons and their coupling to the electrons by linear response in r²SCAN, without spin–orbit coupling, and then the Boltzmann equation, whose result our own script scales to the converged plasma energy", "program": "dft", "known_error": "In our tests it gave 0.35 to 1.6 times the measured resistivities of 37 compounds, and typically 0.85 times."}, "notes": ["The mesh of phonons stands for a supercell 12 Å wide. The electrons' smearing of 0.4 eV, with which the phonons were calculated, can hide a weak charge-density wave. For the sums over the Fermi surface, the phonons and their coupling were interpolated onto a much denser mesh.", "The wire is a square one along an edge of the cubic cell, whose walls scatter every electron diffusely. Wires in other directions may differ: in our two tests on cubic metals, they gave up to 7% more in NiAl, and about twice as much in ReO₃.", "Spin–orbit coupling is left out, which may matter with Pt.", "In our tests on 20 superconductors, λ in r²SCAN was typically 1.5 times the value inferred from experiment.", "The remaining notes are on the crystal's structure and ground state.", "A real form can lie above another if it is made at high pressure or temperature. DFT can also misrank two forms, as r²SCAN puts rutile above anatase, and hcp Co above bcc."], "caution": "Some of these results are doubtful; see the notes after them.", "values": {"resistivity_300K_microohm_cm": 11, "resistivity_rise_300K_percent_per_K": 0.36, "resistivity_77K_microohm_cm": 1.9, "resistivity_of_8nm_wire_along_best_of_three_axes_300K_microohm_cm": 44, "current_weighted_mean_free_path_300K_nm": 94, "drude_lifetime_300K_fs": 81, "electronic_thermal_conductivity_by_wiedemann_franz_300K_W_per_m_K": 66, "plasma_energy_eV": 2.3, "root_mean_square_fermi_speed_1e6_m_per_s": 0.53, "states_of_both_spins_at_fermi_level_per_eV_per_atom": 0.12, "electron_phonon_coupling_lambda": 0.06, "transport_electron_phonon_coupling": 0.06, "phonon_energy_below_which_half_of_the_transport_coupling_lies_meV": 14, "phonon_energy_below_which_half_of_the_resistivity_at_77K_lies_meV": 13}, "structure": {"cell": {"a": 4.022}, "sites": [["Zr", "1a", 0, 0, 0], ["Pt", "3c", 0, 0.5, 0.5]], "relaxed_in": "r²SCAN", "starting_structure": "a measured one from the Crystallography Open Database"}, "ground_state": {"method": "r²SCAN", "program": "dft", "energy_above_hull_meV_per_atom": 14, "magnetic_order": "none"}, "notes_on_the_results": {"notes": ["In μΩ cm, the resistivity is 1207 times the transport coupling, λ_tr, over the square of the plasma energy in eV, times 0.97 for how fully 300 K excites the phonons, and times 0.89 for the rest: the current favours the states that scatter least, and the bands change within kT of the Fermi level. The rise with temperature and the value at 77 K are by Ziman's formula, which at 77 K lay 10 to 80% above the full Boltzmann equation in our tests.", "The mean free path isn't scaled to the converged plasma energy, and its convergence with the mesh for the Fermi surface wasn't checked. With an eighth of the points on the mesh for the Fermi surface, the resistivity comes out within 1%, and the wire's differs by under 1%. The full mesh's density of states is within 3% of the converged one. The phonons' own mesh wasn't refined. The phonons were calculated directly at none of the wavevectors that would double the primitive cell, so an instability there could be missed.", "The remaining notes are on the crystal's structure and ground state.", "The crystal lies 14 meV per atom above another structure of this formula, one from the Materials Project in space group P6_3/mmc."]}, "run_times": {"this_property": ["r²SCAN single point (4 atoms, 128 k-points): 2 s on 4 vCPUs (AMD EPYC).", "r²SCAN relaxation, 2 runs (4 atoms): 5 s (9×9×9 k-mesh, 3 steps) and 7 s (3,456 k-points, 2 steps) on 4 vCPUs (AMD EPYC).", "r²SCAN DFPT electron–phonon coupling with its ground state, Boltzmann resistivity and Eliashberg equations (4 atoms, 9×9×9 k-mesh, 3×3×3 q-mesh, 24×24×24 fine k- and q-mesh): 6.2 min on 16 vCPUs (Intel Xeon).", "Together these used 1.7 vCPU-hours."]}}